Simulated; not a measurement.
{"formula": "SrRuSn3", "space_group": "I4mm", "property": "plasma frequency and Fermi velocity", "method": {"name": "r²SCAN", "program": "The DFT code and BoltzTraP2 26.3.1", "known_error": "In our tests on 28 metals, its plasma frequencies missed the measured ones by 13% in the median and were mostly too high, most of all in the magnets Fe and FeSn, at 1.7 and 2.6 times the measured."}, "notes": ["BoltzTraP2 interpolated the bands from 153 irreducible k-points. The sums over the Fermi surface are at 300 K, without spin–orbit coupling. The plasma frequency is Drude's, unscreened. All electrons are taken to have one mean free path λ, which isn't calculated. Correlations that make electrons heavier are left out."], "values": {"plasma_frequency_eV": 3.63, "rms_fermi_velocity_1e5_m_per_s": 4.04, "resistivity_times_mean_free_path_1e-16_ohm_m2": 16.7, "lowest_plasma_frequency_eV": 3.53, "highest_plasma_frequency_eV": 3.83, "resistivity_times_mean_free_path_along_best_axis_1e-16_ohm_m2": 16.2, "resistivity_times_mean_free_path_along_worst_axis_1e-16_ohm_m2": 17.0}, "structure": {"cell": {"a": 4.833, "c": 11.097}, "sites": [["Sr", "2a", 0, 0, 0], ["Ru", "2a", 0, 0, 0.3418], ["Sn", "2a", 0, 0, 0.5694], ["Sn", "4b", 0, 0.5, 0.2511]], "relaxed_in": "r²SCAN", "starting_structure": "a calculated one from the Alexandria database"}, "ground_state": {"method": "r²SCAN", "program": "dft", "energy_above_hull_meV_per_atom": 50, "magnetic_order": "none"}, "notes_on_the_results": {"notes": ["The plasma frequency is 3.53 eV in the ab plane and 3.83 along c, with a root mean square of 3.63. On their own k-mesh, these sums have 0.80 states per eV and atom at the Fermi level.", "The resistivity times λ is 17.0 × 10⁻¹⁶ Ω m² in the ab plane and 16.2 along c, with a harmonic mean of 16.7.", "The remaining notes are on the crystal's structure and ground state.", "Another structure of this formula, one built by analogy with a form of PrRuSn₃, in space group Pm-3n, lies 50 meV per atom below the crystal."]}, "run_times": {"this_property": ["r²SCAN single point with band energies, 3 runs (5 atoms, 400 k-points): from 21 s (bands at 66 k-points) to 62 s (bands at 320 k-points) on 4 vCPUs, summing to 1.9 min.", "BoltzTraP2, band interpolation and Boltzmann transport, 2 runs (5 atoms, 4 bands): 4 s (66 irreducible k-points) and 5 s (153 irreducible k-points) on 4 vCPUs (AMD EPYC).", "Together these used 8.4 vCPU-minutes."]}}